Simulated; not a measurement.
{"formula": "Nb4V2Si5", "space_group": "Ibam", "property": "Raman spectrum", "method": {"name": "harmonic modes at Γ, from force constants by perturbation theory in r²SCAN", "program": "The DFT code, with our own scripts for the modes and their symmetries", "known_error": "In our tests on 8 metals, half of 23 measured Raman lines were met within 2.1%, but three were 13 to 15% off."}, "notes": ["Only a few kinds of bond are examined in naming a mode's motion, so it may also stretch others.", "The lines' areas aren't calculated.", "The k-points can move a metal's low modes far: in our tests a denser mesh raised one by half in one metal, and made a large imaginary one real in another."], "caution": "Some of these results are doubtful; see the notes after them.", "values": {"lines_allowed_by_symmetry": 33, "strongest_line_cm-1": null, "strongest_line_percent_of_area": null, "strongest_line_efficiency_1e-9_per_cm_per_sr": null, "total_efficiency_1e-9_per_cm_per_sr": null, "lines": [{"frequency_cm-1": 130, "symmetry": "B3g", "kinetic_energy_and_motion": "Nb 88%"}, {"frequency_cm-1": 134, "symmetry": "B1g", "kinetic_energy_and_motion": "Nb 89%"}, {"frequency_cm-1": 144, "symmetry": "B1g", "kinetic_energy_and_motion": "Nb 84%"}, {"frequency_cm-1": 147, "symmetry": "B3g", "kinetic_energy_and_motion": "Nb 62%, Si 25%"}, {"frequency_cm-1": 152, "symmetry": "B2g", "kinetic_energy_and_motion": "Nb 73%, Si 23%"}, {"frequency_cm-1": 158, "symmetry": "Ag", "kinetic_energy_and_motion": "Nb 98%"}, {"frequency_cm-1": 162, "symmetry": "Ag", "kinetic_energy_and_motion": "Nb 87%"}, {"frequency_cm-1": 164, "symmetry": "B1g", "kinetic_energy_and_motion": "Nb 80%"}, {"frequency_cm-1": 169, "symmetry": "B2g", "kinetic_energy_and_motion": "Nb 84%, Si 15%"}, {"frequency_cm-1": 181, "symmetry": "B3g", "kinetic_energy_and_motion": "V 77%"}, {"frequency_cm-1": 185, "symmetry": "Ag", "kinetic_energy_and_motion": "Nb 67%, V 17%, Si 16%"}, {"frequency_cm-1": 212, "symmetry": "B2g", "kinetic_energy_and_motion": "Si 51%, V 25%, Nb 24%; stretches Si–Si"}, {"frequency_cm-1": 216, "symmetry": "B3g", "kinetic_energy_and_motion": "Si 49%, V 29%, Nb 21%; stretches Si–Si"}, {"frequency_cm-1": 221, "symmetry": "B1g", "kinetic_energy_and_motion": "Nb 57%, V 29%"}, {"frequency_cm-1": 226, "symmetry": "Ag", "kinetic_energy_and_motion": "Nb 59%, V 32%"}, {"frequency_cm-1": 233, "symmetry": "B1g", "kinetic_energy_and_motion": "V 59%, Nb 34%"}, {"frequency_cm-1": 260, "symmetry": "Ag", "kinetic_energy_and_motion": "Nb 61%, V 32%"}, {"frequency_cm-1": 260, "symmetry": "B3g", "kinetic_energy_and_motion": "Si 79%; stretches V–Si"}, {"frequency_cm-1": 263, "symmetry": "B2g", "kinetic_energy_and_motion": "Si 95%; stretches Si–Si"}, {"frequency_cm-1": 273, "symmetry": "B1g", "kinetic_energy_and_motion": "V 62%, Si 24%"}, {"frequency_cm-1": 302, "symmetry": "B2g", "kinetic_energy_and_motion": "Si 85%"}, {"frequency_cm-1": 322, "symmetry": "B3g", "kinetic_energy_and_motion": "V 66%, Si 33%; stretches V–Si"}, {"frequency_cm-1": 325, "symmetry": "Ag", "kinetic_energy_and_motion": "Si 92%; stretches V–Si"}, {"frequency_cm-1": 341, "symmetry": "B1g", "kinetic_energy_and_motion": "Si 71%, V 20%; stretches V–Si"}, {"frequency_cm-1": 346, "symmetry": "B2g", "kinetic_energy_and_motion": "V 69%, Si 30%; stretches V–Si"}, {"frequency_cm-1": 368, "symmetry": "B1g", "kinetic_energy_and_motion": "Si 83%, Nb 17%; stretches Si–Si"}, {"frequency_cm-1": 379, "symmetry": "Ag", "kinetic_energy_and_motion": "Si 88%; stretches Si–Si"}, {"frequency_cm-1": 408, "symmetry": "B1g", "kinetic_energy_and_motion": "Si 99%; stretches V–Si"}, {"frequency_cm-1": 412, "symmetry": "B3g", "kinetic_energy_and_motion": "Si 94%"}, {"frequency_cm-1": 413, "symmetry": "Ag", "kinetic_energy_and_motion": "Si 96%; stretches V–Si"}, {"frequency_cm-1": 437, "symmetry": "B1g", "kinetic_energy_and_motion": "Si 93%; stretches Si–Si"}, {"frequency_cm-1": 449, "symmetry": "B1g", "kinetic_energy_and_motion": "Si 81%; stretches V–Si"}, {"frequency_cm-1": 460, "symmetry": "Ag", "kinetic_energy_and_motion": "Si 83%; stretches V–Si"}], "optical_modes_by_where_symmetry_allows_them": {"Raman": "9Ag + 11B1g + 6B2g + 7B3g", "infrared": "6B1u + 9B2u + 10B3u", "neither Raman nor infrared": "5Au"}}, "structure": {"cell": {"a": 7.859, "b": 16.395, "c": 4.986}, "sites": [["Nb", "8j", 0.1143, 0.1436, 0], ["Nb", "8j", 0.2453, 0.4359, 0], ["V", "8g", 0, 0.3088, 0.25], ["Si", "4a", 0, 0, 0.25], ["Si", "8j", 0.0831, 0.5671, 0], ["Si", "8j", 0.2055, 0.7826, 0]], "relaxed_in": "r²SCAN", "starting_structure": "a calculated one from the Materials Project"}, "ground_state": {"method": "r²SCAN", "program": "dft", "energy_above_hull_meV_per_atom": 0, "magnetic_order": "none"}, "notes_on_the_results": {"notes": ["In r²SCAN the crystal has no gap, so any laser would be in resonance.", "A separate calculation of its harmonic spectrum, by frozen waves, found no imaginary mode at its own wavevectors."]}, "run_times": {"this_property": ["r²SCAN DFPT Γ-point phonons with their ground state (22 atoms, 320 k-points): 2.1 h on 16 vCPUs (Intel Xeon)."]}}